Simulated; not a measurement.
{"formula": "TiNiH3", "space_group": "Cmcm", "property": "orbital make-up of the electronic states", "method": {"name": "r²SCAN, with Löwdin's projections of the states", "program": "our DFT code", "known_error": "In our tests on 61 crystals, our DFT code and VASP agreed within 0.05 eV on a centre and 1 point on a share nine times in ten, but another choice of orbitals often changes a share by 10 to 60% of itself, and typically moves a centre by 0.1 eV, or by 0.3 for an early metal's d and 0.7 for a metal's p."}, "notes": ["Our DFT code projects the states on free atoms' orbitals, made orthogonal by Löwdin's method, and our own script averages over energy, so counts and shares are approximate.", "A shell's centre is the mean energy of the middle 80% of its filled states, over all its element's atoms, and its marks are the means around their 10% and 90% points. Its count includes its share of the bonds, so a formally empty shell has one too.", "Energies are from the Fermi level, and states are counted down to −12 eV, or −17 for Ti 3d. A shell may have gaps between its marks, so its centre is a mean and needn't be a level. Weight in a distant band can pull a mark far out, and the centre too.", "Densities of states are of both spins, and are converged to about 5%, except beside narrow peaks and in dips. Those at the Fermi level are averaged over about 0.1 eV, so beside a steep edge they take in its tail.", "The rest of the states lies in shells that aren't named, such as most elements' outer s, or in no orbital, as between the atoms. Most metals' empty p shells aren't projected on, so their neighbours' counts and shares take in part of that weight."], "structure": {"cell": {"a": 3.283, "b": 9.977, "c": 4.151}, "sites": [["Ti", "4c", 0, 0.1433, 0.25], ["Ni", "4c", 0, 0.4306, 0.25], ["H", "4c", 0, 0.9359, 0.25], ["H", "8f", 0, 0.3106, 0.5091]], "relaxed_in": "r²SCAN", "starting_structure": "a calculated one, made by putting other elements into a structure from the Materials Project or the Crystallography Open Database and relaxing it with the learned potential PET-OMat"}, "values": {"filled_shells": {"Ti 3d": {"electrons_per_atom": 3.0, "centre_eV": -2.86, "lower_mark_eV": -7.1, "upper_mark_eV": -0.3}, "Ni 3d": {"electrons_per_atom": 8.9, "centre_eV": -2.41, "lower_mark_eV": -4.7, "upper_mark_eV": -0.8}, "H 1s": {"electrons_per_atom": 1.2, "centre_eV": -6.94, "lower_mark_eV": -9.5, "upper_mark_eV": -3.6}}, "states_at_the_fermi_level_per_eV_per_atom": 0.32, "mean_states_per_eV_per_atom_in_ranges_from_the_fermi_level": {"−1.5 to 0 eV": 0.41, "−0.3 to 0 eV": 0.38, "0 to 0.3 eV": 0.31, "0 to 1.5 eV": 0.48}, "shares_at_the_fermi_level_percent": {"Ti 3d": 62, "Ni 3d": 31, "H 1s": 3, "the rest": 4}, "states_at_the_fermi_level_per_eV_per_atom_of_its_element": {"Ti 3d": 0.99, "Ni 3d": 0.49, "H 1s": 0.017}}, "ground_state": {"method": "r²SCAN", "program": "our DFT code", "energy_above_hull_meV_per_atom": 0, "magnetic_order": "none"}, "notes_on_the_results": {"notes": ["Within 1.5 eV of the Fermi level the density of states, per eV and atom and averaged over about 0.1 eV, is highest (0.86) at +1.40 eV. Within 1.5 eV of the Fermi level it is lowest (0.21) at −1.05 eV."]}, "run_times": {"this_property": ["Our DFT code, r²SCAN single point with density of states (10 atoms, 1,089 k-points, 7,056-point k-mesh for the density of states): 20 s on 16 vCPUs (Intel Xeon)."]}}